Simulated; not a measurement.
{"formula": "HfAu2Zn", "space_group": "P6_3/mmc", "property": "relaxed structure and formation energy", "method": {"name": "r²SCAN", "program": "our DFT code", "known_error": "On alloys and other crystals with few anions or none in our tests, it missed measured formation enthalpies by 0.05 eV per atom and volumes by 1.5% on average. Its competing phases and elements may have used any of our builds. Put on one zero, their energies agreed within 0.13 meV per atom in nine of ten, but about one magnetic run in fifty ended in another state."}, "notes": ["A learned potential took the relaxation's first steps, and DFT finished it. No distortion of lower symmetry was looked for, except any that an order of spins or orbitals brings, so the crystal may be unstable against one.", "The values with spin–orbit coupling rest on a further run, with no atom moved. All the others leave it out. In our tests on six compounds, our DFT code and VASP differed by 0.01 eV per atom on average in the coupling's effect on the formation energy.", "The hull is built from a list of measured and predicted phases of these elements, in the same method. Most of those were relaxed by a learned potential and then loosely by DFT, which in a few left the potential's cell as it was.", "In our tests the cohesive energies of 22 transition metals missed by 0.4 eV per atom on average, and a compound carries its elements' errors in proportion.", "The states at the Fermi level are averaged over about 0.1 eV.", "The formation energy is relative to hcp Hf, fcc Au and hcp Zn."], "structure": {"cell": {"a": 4.426, "c": 8.506}, "sites": [["Hf", "2c", "1/3", "2/3", 0.25], ["Au", "4f", "1/3", "2/3", 0.5877], ["Zn", "2a", 0, 0, 0]], "relaxed_in": "r²SCAN", "before_relaxation": {"source": "a calculated one from the Open Quantum Materials Database", "space_group": "P6_3/mmc", "cell": {"a": 4.471, "c": 8.552}, "sites": [["Hf", "2c", "1/3", "2/3", 0.25], ["Au", "4f", "1/3", "2/3", 0.5878], ["Zn", "2a", 0, 0, 0]]}}, "values": {"formation_energy_eV_per_atom": -0.438, "energy_above_hull_meV_per_atom": 30, "cohesive_energy_eV_per_atom": 4.11, "band_gap_eV": 0.0, "states_at_fermi_level_per_eV_per_atom": 0.56, "unenhanced_sommerfeld_coefficient_mJ_per_K2_per_mol_of_atoms": 1.33, "density_g_per_cm3": 14.68, "volume_Å3_per_atom": 18.04, "magnetic_order": "none", "formation_energy_with_spin_orbit_eV_per_atom": -0.478, "band_gap_with_spin_orbit_eV": 0.0, "states_at_fermi_level_with_spin_orbit_per_eV_per_atom": 0.56, "dimensions_of_bonding": 3, "is_polar": false, "nearest_neighbours_Å": {"Au–Zn": 2.66, "Hf–Au": 2.87}, "neighbours": {"Hf": "8 Au (2 at 2.87 and 6 at 2.90 Å) and 6 Zn at 3.32 Å", "Au": "3 Zn at 2.66 Å, 4 Au (1 at 2.76 and 3 at 2.96 Å) and 4 Hf (1 at 2.87 and 3 at 2.90 Å)", "Zn": "6 Au at 2.66 Å and 6 Hf at 3.32 Å"}, "lowest_mixture_of_other_formulas": [{"formula": "HfAu2", "space_group": "I4/mmm", "share_of_atoms": 0.562, "formation_energy_eV_per_atom": -0.596, "structure_is_from": "the Materials Project"}, {"formula": "AuZn3", "space_group": "Pm-3n", "share_of_atoms": 0.25, "formation_energy_eV_per_atom": -0.18, "structure_is_from": "the Materials Project"}, {"formula": "HfAuZn", "space_group": "P-62m", "share_of_atoms": 0.188, "formation_energy_eV_per_atom": -0.469, "structure_is_from": "OQMD"}], "energy_above_that_mixture_meV_per_atom": 30}, "notes_on_the_results": {"notes": ["Another structure of this formula, one from the Materials Project in space group Fm-3m, lies 20 meV per atom below the crystal. That structure has a formation energy of −0.458 eV per atom and 17.4 Å³ per atom, and is listed with 4 atoms in its primitive cell. On its own mesh of k-points, that structure's gap is zero in r²SCAN.", "No lower state came from starting with parallel or opposed spins."]}, "run_times": {"relaxation_and_ground_state": ["The learned potential PET-MAD, first guess at the structure, which DFT may not use (8 atoms): 14 s on 4 vCPUs (AMD EPYC).", "Our DFT code, r²SCAN single point, 8 runs (8 atoms): from 9 s (320 k-points, light settings) to 23 s (726 k-points) on 4 vCPUs (Intel Xeon), summing to 2.1 min.", "Our DFT code, r²SCAN single point, 3 runs (16 atoms, spin-polarised, light settings): from 10 s (192 k-points) to 29 s (160 k-points) on 16 vCPUs, summing to 61 s.", "Our DFT code, r²SCAN relaxation (8 atoms, 405 k-points, 5 steps): 27 s on 4 vCPUs (Intel Xeon).", "Our DFT code, r²SCAN relaxation (8 atoms, 726 k-points, 4 steps): 16 s on 16 vCPUs (Intel Xeon).", "Our DFT code, r²SCAN single point with band energies (8 atoms, 405 k-points, bands at 147 k-points): 29 s on 4 vCPUs (Intel Xeon).", "Our DFT code, r²SCAN single point with density of states (8 atoms, 196 k-points, 1,568-point k-mesh for the density of states): 30 s on 4 vCPUs (Intel Xeon).", "Our DFT code, r²SCAN+SOC single point with density of states (8 atoms, 196 k-points, 1,568-point k-mesh for the density of states): 22 s on 16 vCPUs (Intel Xeon).", "Together these used 42 vCPU-minutes."]}}